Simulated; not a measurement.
{"formula": "Cd4TeS3", "space_group": "R3m", "property": "relaxed structure and formation energy", "method": {"name": "r²SCAN+rVV10", "program": "dft", "known_error": "On compounds with a large volume per atom in our tests, it missed measured formation enthalpies by 0.06 eV per atom and volumes by 1.7% on average. Its competing phases and elements may have used any of our builds. Put on one zero, their energies agreed within 0.13 meV per atom in nine of ten, but about one magnetic run in fifty ended in another state."}, "notes": ["A learned potential took the relaxation's first steps, and DFT finished it. No distortion of lower symmetry was looked for, except any that an order of spins or orbitals brings, so the crystal may be unstable against one.", "The hull is built from a list of measured and predicted phases of these elements, in the same method. Most of those were relaxed by a learned potential and then loosely by DFT, which in a few left the potential's cell as it was.", "A label such as Cd1 counts that element's sites, in the structure's order.", "The formation energy is relative to hcp Cd, trigonal Te and orthorhombic S₈.", "Our list of phases has no other structure of this formula, so none was compared.", "With spin–orbit coupling a gap in r²SCAN+rVV10 is usually too narrow, so it needn't be nearer the real one than the gap without."], "caution": "Some of these results are doubtful; see the notes after them.", "structure": {"cell": {"a": 4.249, "c": 41.767}, "sites": [["Cd", "3a", 0, 0, 0], ["Cd", "3a", 0, 0, 0.2364], ["Cd", "3a", 0, 0, 0.4906], ["Cd", "3a", 0, 0, 0.745], ["Te", "3a", 0, 0, 0.3038], ["S", "3a", 0, 0, 0.0603], ["S", "3a", 0, 0, 0.5514], ["S", "3a", 0, 0, 0.8058]], "relaxed_in": "r²SCAN+rVV10", "before_relaxation": {"source": "a calculated one from the Alexandria database", "space_group": "R3m", "cell": {"a": 4.304, "c": 42.387}, "sites": [["Cd", "3a", 0, 0, 0], ["Cd", "3a", 0, 0, 0.2367], ["Cd", "3a", 0, 0, 0.4908], ["Cd", "3a", 0, 0, 0.7452], ["Te", "3a", 0, 0, 0.304], ["S", "3a", 0, 0, 0.0601], ["S", "3a", 0, 0, 0.5515], ["S", "3a", 0, 0, 0.8058]]}}, "values": {"formation_energy_eV_per_atom": -0.68, "energy_above_hull_meV_per_atom": 39, "cohesive_energy_eV_per_atom": 2.81, "band_gap_eV": 0.21, "gap_is_direct": true, "least_direct_gap_eV": 0.21, "density_g_per_cm3": 5.14, "volume_Å3_per_atom": 27.21, "magnetic_order": "none", "formation_energy_with_spin_orbit_eV_per_atom": -0.677, "band_gap_with_spin_orbit_eV": 0.0, "states_at_fermi_level_with_spin_orbit_per_eV_per_atom": 0.003, "dimensions_of_bonding": 3, "is_polar": true, "nearest_neighbours_Å": {"Cd–S": 2.52, "Cd–Te": 2.75}, "neighbours": {"Cd1": "1 S at 2.52 Å and 3 Te at 2.75 Å [CdSTe₃ tetrahedron, angles 101 to 117°]", "Cd2": "3 S at 2.57 Å and 1 Te at 2.81 Å [CdS₃Te tetrahedron]", "Cd3 and Cd4": "4 S at 2.54 to 2.57 Å [CdS₄ tetrahedron]", "Te": "4 Cd (3 at 2.75 and 1 at 2.81 Å)", "S1, S2 and S3": "4 Cd at 2.52 to 2.57 Å"}, "lowest_mixture_of_other_formulas": [{"formula": "CdS", "space_group": "P6_3mc", "share_of_atoms": 0.75, "formation_energy_eV_per_atom": -0.786, "structure_is_from": "the Materials Project"}, {"formula": "CdTe", "space_group": "F-43m", "share_of_atoms": 0.25, "formation_energy_eV_per_atom": -0.517, "structure_is_from": "the Materials Project"}], "energy_above_that_mixture_meV_per_atom": 39}, "notes_on_the_results": {"notes": ["The values with spin–orbit coupling rest on a further run, with no atom moved. All the others leave it out. The states at the Fermi level that it has with the coupling are averaged over about 0.1 eV, and the mesh of k-points doesn't resolve so few.", "With a gap as narrow as this crystal's, r²SCAN+rVV10 can put the wrong valley lowest, as it does in Ge.", "Through its 3 Te and 1 S, Cd1 shares corners with 12 Cd (Cd–S/Te–Cd 101 to 117°). Through its 1 Te and 3 S, Cd2 shares corners with 12 Cd (Cd–S/Te–Cd 107 to 117°). Through their 4 S, Cd3 and Cd4 each share corners with 12 Cd (Cd–S–Cd 107 to 112°).", "The relaxed crystal is itself among the listed phases, one from Alexandria.", "No moments survive from a start with parallel spins.", "The band gap is direct, at Γ.", "With spin–orbit coupling it has no gap, as the valence and conduction bands touch.", "In r²SCAN+rVV10, a gap as narrow as this crystal's is often half the real one, or less."]}, "run_times": {"relaxation_and_ground_state": ["The learned potential PET-MAD, first guess at the structure, which DFT may not use (8 atoms): 10 s on 4 vCPUs (AMD EPYC).", "r²SCAN+rVV10 single point, 6 runs (8 atoms): from 5 s (64 k-points, spin-polarised, light settings) to 15 s (64 k-points) on 4 vCPUs, summing to 65 s.", "r²SCAN+rVV10 relaxation (8 atoms, 100 k-points, 5 steps): 20 s on 4 vCPUs (AMD EPYC).", "r²SCAN+rVV10 single point with band energies, 2 runs (8 atoms, 121 k-points): 15 s (bands at 3 k-points) and 18 s (bands at 88 k-points) on 4 vCPUs (Intel Xeon).", "r²SCAN+rVV10+SOC single point with band energies (8 atoms, 64 k-points, bands at 7 k-points): 33 s on 4 vCPUs (Intel Xeon Platinum 8488C).", "r²SCAN+rVV10+SOC single point with density of states (8 atoms, 100 k-points, 800-point k-mesh for the density of states): 45 s on 16 vCPUs (AMD EPYC).", "Together these used 23 vCPU-minutes."]}}